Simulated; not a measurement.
{"material": "Pm-3m ThTe(110) on Pm-3m AuZn(110)", "family": "joints between two conductors", "design": {"substrate": "AuZn", "film": "ThTe", "fit": 1}, "method": "One abrupt interface between two stoichiometric slabs in vacuum, at 0 K, with the film strained to the substrate. Indices are on the axes of each space group's standard setting. Each crystal was relaxed beforehand in r²SCAN+rVV10 in VASP. The learned potential PET-MAD ranked its faces and endings, and with D3 chose the arrangement, and but for magnetic metals and some other magnets set the film's thinning and inner displacements and each slab's far face, which DFT holds as they are. r²SCAN+rVV10 in our DFT code (PAW, 480 eV, dipole correction) relaxed up to 6 Å on each side of the interface, and the same atoms of each slab alone, for up to three pairs of endings. The values are those of the pair with the highest work of separation less the cost of its two cuts, which is the potential's less what the bare slabs gain in DFT.", "check_against_measurements": {"summary": "The works were compared with published values for 30 pairs. The 6 pairs of solid elements, whose values rest on estimated surface energies, were 0.27 J/m² off (root mean square), but the 24 of a metal on a carbide, nitride or boride, mostly measured as liquid drops and then raised by 28% (the median by which the solid metals' calculated surface energies exceed their liquids' measured surface tensions), were 1.3 J/m² too high on average, and their differences hardly beat predicting none (1.15 against 1.26 J/m²). The work functions of 41 faces, nearly all of elements, were 0.31 eV off, and 0.11 eV too low on average. Works between other compounds, and the distance, are unchecked. About a fifth of the library was added after this comparison: most of its magnets, ordered alloys and semimetals, every crystal of over 24 atoms, and those with Pr, Nd or a noble gas.", "properties": {"work of separation": {"bar": "missed, with an error in a change of 1.18 J/m², against a bar of 0.45 and 1.44 for predicting no change", "least_change_taken_as_resolved": "1.45 J/m²"}, "contact potential": {"bar": "missed, with an error in a change of 0.41 eV, against a bar of 0.30 and 0.82 for predicting no change", "least_change_taken_as_resolved": "0.45 eV"}}}, "warnings": ["Nothing tests how far the two crystals would react in time, or whether this interface could be grown. Other faces, endings or oxygen contents can give very different values."], "substrate": {"formula": "AuZn", "space_group": "Pm-3m", "lattice_lengths_A": [3.14, 3.14, 3.14], "face": "(110)", "cells_in_the_ending": 1, "outer_planes_before_relaxing": "AuZn, AuZn at 2.2 Å", "on_the_relaxed_bare_face": "each element's outermost atom lies at a depth of 0.0 Å for Zn and 0.1 Å for Au", "bare_work_function_eV": 4.98}, "film": {"formula": "ThTe", "space_group": "Pm-3m", "lattice_lengths_A": [3.852, 3.852, 3.852], "face": "(110)", "cells_in_the_ending": 1, "outer_planes_before_relaxing": "ThTe, ThTe at 2.7 Å", "on_the_relaxed_bare_face": "each element's outermost atom lies at a depth of 0.0 Å for Te and 0.3 Å for Th", "note": "The lattice lengths are the unstrained crystal's, and the bare levels the strained film's.", "bare_work_function_eV": 2.65}, "fit": "2 cells of ThTe(110) on 3 of AuZn(110), with [1-10] along [1-11], in 41.8 Å² and 56 atoms; the film is strained by −0.2% and −0.2% in the plane and +0.3% along its normal", "values": {"work_of_separation_J_per_m2": 1.92, "shortest_distance_across_A": 3.01, "contact_potential_eV": -2.33}, "standard_errors": {}, "definitions": {"work_of_separation_J_per_m2": "The energy to part the interface into two relaxed slabs, with the film still strained.", "shortest_distance_across_A": "The shortest distance between an atom of the substrate and one of the film.", "contact_potential_eV": "The film's work function less the substrate's, on the bare faces that join."}, "search": ["the learned potential PET-MAD, with D3's dispersion, relaxed 32 placings, and has a work of separation of 1.77 J/m² for this one", "AuZn ends, before relaxing and in one cell of its face, in AuZn, AuZn at 2.2 Å", "ThTe ends, before relaxing and in one cell of its face, in ThTe, ThTe at 2.7 Å"], "other_endings": [], "bonding": "shortest distance across 3.01 Å (Th–Au, the film's atom first); contacts within 1.17 times their covalent radii and 0.7 Å of both atoms' shortest: Th–Au 12.0 per nm² at 3.01–3.67 Å, Th–Zn 7.2 per nm² at 3.06–3.68 Å, Te–Au 2.4 per nm² at 3.13 Å", "structure": {"cell_A": [[3.14, 4.44, 0.0], [-6.28, 4.44, 0.0], [0.0, 0.0, 38.4]], "symbols": "Au Zn Au Zn Au Zn Au Zn Au Zn Au Zn Au Zn Au Zn Au Zn Au Zn Au Zn Au Zn Au Zn Au Zn Au Zn Au Zn Au Zn Au Zn Th Te Th Te Th Te Th Te Th Te Th Te Th Te Th Te Th Te Th Te", "substrate_atoms": 36, "positions_from_the_learned_potential_A": [[-3.14, 6.66, 6.8], [-1.57, 4.44, 6.71], [-3.14, 4.44, 9.02], [-1.57, 6.66, 8.98], [-3.14, 6.66, 11.2], [-1.57, 4.44, 11.2], [-3.08, 4.5, 13.43], [-1.56, 6.72, 13.44], [-3.32, 6.67, 15.61], [-1.46, 4.57, 15.74], [-3.22, 4.62, 17.84], [-1.54, 6.7, 17.52], [-0.0, 2.22, 6.8], [-4.71, 4.44, 6.71], [-3.14, 8.88, 9.02], [1.57, 2.22, 8.98], [-0.0, 2.22, 11.2], [-4.71, 4.44, 11.2], [3.06, 4.39, 13.41], [1.5, 2.17, 13.38], [-0.02, 2.2, 15.64], [-4.75, 4.38, 15.55], [-6.19, 4.45, 17.93], [1.43, 2.39, 17.96], [-0.0, 6.66, 6.8], [1.57, 4.44, 6.71], [-0.0, 4.44, 9.02], [-1.57, 2.22, 8.98], [-0.0, 6.66, 11.2], [1.57, 4.44, 11.2], [0.01, 4.49, 13.43], [-1.5, 2.26, 13.34], [-2.97, 2.32, 15.48], [1.51, 4.47, 15.73], [0.18, 4.74, 18.09], [-1.53, 2.54, 17.88], [-4.18, 3.02, 31.34], [-4.17, 6.35, 31.69], [-2.6, 5.24, 28.86], [-5.74, 4.12, 28.8], [-4.17, 3.01, 26.12], [-4.17, 6.34, 26.12], [-2.6, 5.23, 23.44], [-5.73, 4.12, 23.37], [-4.12, 3.01, 20.43], [-4.18, 6.35, 20.84], [-1.04, 0.8, 31.34], [-1.03, 4.13, 31.69], [0.54, 3.02, 28.86], [-2.6, 1.9, 28.8], [-1.03, 0.79, 26.12], [-1.03, 4.12, 26.12], [0.54, 3.01, 23.45], [-2.61, 1.91, 23.38], [-1.03, 0.76, 20.6], [-1.03, 4.11, 20.9]], "relaxed_positions_A": [[-3.14, 6.66, 6.8], [-1.57, 4.44, 6.71], [-3.14, 4.44, 9.02], [-1.57, 6.66, 8.98], [-3.14, 6.66, 11.2], [-1.57, 4.44, 11.2], [-3.07, 4.5, 13.46], [-1.58, 6.73, 13.44], [-3.32, 6.64, 15.64], [-1.44, 4.54, 15.83], [-3.29, 4.55, 17.81], [-1.63, 6.67, 17.66], [-0.0, 2.22, 6.8], [-4.71, 4.44, 6.71], [-3.14, 8.88, 9.02], [1.57, 2.22, 8.98], [0.0, 2.22, 11.2], [-4.71, 4.44, 11.2], [3.02, 4.38, 13.43], [1.48, 2.16, 13.42], [-0.06, 2.16, 15.67], [-4.79, 4.38, 15.57], [-6.21, 4.45, 17.96], [1.38, 2.43, 18.0], [-0.0, 6.66, 6.8], [1.57, 4.44, 6.71], [-0.0, 4.44, 9.02], [-1.57, 2.22, 8.98], [0.0, 6.66, 11.2], [1.57, 4.44, 11.2], [-0.01, 4.5, 13.46], [-1.51, 2.26, 13.37], [-3.04, 2.34, 15.51], [1.48, 4.44, 15.78], [0.23, 4.88, 18.19], [-1.46, 2.61, 17.97], [-4.15, 3.0, 31.45], [-4.14, 6.33, 31.79], [-2.57, 5.22, 28.97], [-5.71, 4.11, 28.91], [-4.14, 3.0, 26.23], [-4.14, 6.33, 26.23], [-2.57, 5.21, 23.49], [-5.7, 4.1, 23.49], [-4.08, 3.01, 20.54], [-4.13, 6.33, 20.9], [-1.01, 0.78, 31.45], [-1.01, 4.11, 31.79], [0.57, 3.0, 28.97], [-2.57, 1.89, 28.91], [-1.0, 0.78, 26.23], [-1.0, 4.11, 26.23], [0.58, 2.99, 23.5], [-2.57, 1.88, 23.5], [-0.99, 0.75, 20.67], [-0.99, 4.09, 20.95]], "largest_force_eV_per_A": 0.061}, "run_times": ["structure search with the learned potential PET-MAD and D3 (56 atoms): 94 s on 16 vCPUs (AMD EPYC).", "r²SCAN+rVV10 relaxation of a slab in our DFT code, 3 runs (20 to 56 atoms): 32 to 99 s each on 16 vCPUs (AMD EPYC, Intel Xeon).", "r²SCAN+rVV10 single point of a slab in our DFT code, 3 runs (20 to 56 atoms): 34 to 105 s each on 16 vCPUs (AMD EPYC, Intel Xeon)."]}